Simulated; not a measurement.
{"formula": "Cs2EuF6", "space_group": "P-3m1", "property": "relaxed structure and formation energy", "method": {"name": "r²SCAN", "program": "dft", "known_error": "On oxides and halides in our tests, it missed measured formation enthalpies by 0.07 eV per atom and volumes by 1% on average. Its competing phases and elements may have used any of our builds. Put on one zero, their energies agreed within 0.13 meV per atom in nine of ten, but about one magnetic run in fifty ended in another state."}, "notes": ["A learned potential took the relaxation's first steps, and DFT finished it. No distortion of lower symmetry was looked for, except any that an order of spins or orbitals brings, so the crystal may be unstable against one.", "The hull is built from a list of measured and predicted phases of these elements, in the same method. Most of those were relaxed by a learned potential and then loosely by DFT, which in a few left the potential's cell as it was.", "The formation energy is relative to bcc Cs, distorted bcc Eu (antiferromagnetic in r²SCAN) and F₂ molecules.", "r²SCAN puts Eu's filled 4f levels too high, which narrows the gap of a compound of divalent Eu or closes it, and its volume can be 5% too small. It also binds trivalent Eu too weakly, by about 0.6 eV for each Eu atom beyond its usual error, in our test against measurement.", "Beside the open 4f shell of trivalent Ce, Eu or Yb, the gap in r²SCAN usually opens at the 4f levels, and was 4 to 8 times too narrow in our tests on five oxides.", "r²SCAN can choose the wrong magnetic order, or give one to a crystal that really has none."], "caution": "Some of these results are doubtful; see the notes after them.", "structure": {"cell": {"a": 6.56, "c": 4.902}, "sites": [["Cs", "2d", "1/3", "2/3", 0.2938], ["Eu", "1a", 0, 0, 0], ["F", "6i", 0.1602, 0.8398, 0.7727]], "relaxed_in": "r²SCAN", "before_relaxation": {"source": "a calculated one from the Alexandria database", "space_group": "P-3m1", "cell": {"a": 6.665, "c": 5.041}, "sites": [["Cs", "2d", "1/3", "2/3", 0.2948], ["Eu", "1a", 0, 0, 0], ["F", "6i", 0.1612, 0.8388, 0.7747]]}}, "values": {"formation_energy_eV_per_atom": -3.133, "energy_above_hull_meV_per_atom": 0, "cohesive_energy_eV_per_atom": 4.11, "band_gap_eV": 0.64, "gap_is_direct": false, "least_direct_gap_eV": 0.66, "density_g_per_cm3": 4.83, "volume_Å3_per_atom": 20.3, "magnetic_order": "ferromagnetic", "kind_of_order_is_decided_in_this_method": false, "net_moment_μB_per_formula_unit": 5.0, "dimensions_of_bonding": 3, "is_polar": false, "nearest_neighbours_Å": {"Eu–F": 2.13, "Cs–F": 3.06}, "neighbours": {"Cs": "12 F (3 at 3.06, 3 at 3.22 and 6 at 3.30 Å) [CsF₁₂ anticuboctahedron]", "Eu": "6 F at 2.13 Å [EuF₆ octahedron, angles 85 to 95°]", "F": "1 Eu at 2.13 Å and 4 Cs (1 at 3.06, 1 at 3.22 and 2 at 3.30 Å)"}, "lowest_mixture_of_other_formulas": [{"formula": "Cs3EuF7", "space_group": "Cm", "share_of_atoms": 0.489, "formation_energy_eV_per_atom": -3.082, "structure_is_by_analogy": true}, {"formula": "CsEu3F10", "space_group": "Fm-3m", "share_of_atoms": 0.311, "formation_energy_eV_per_atom": -3.868, "structure_is_by_analogy": true}, {"formula": "CsF2", "space_group": "I4/mmm", "share_of_atoms": 0.2, "formation_energy_eV_per_atom": -2.049, "structure_is_from": "Alexandria"}], "energy_above_that_mixture_meV_per_atom": -13}, "notes_on_the_results": {"notes": ["Learned potentials relaxed some other structures of this formula and put them higher, and DFT didn't calculate them, so one may still be lower. The nearest is in space group P-62m, and is estimated to lie about 25 meV per atom higher.", "The relaxed crystal is itself among the listed phases, one from Alexandria.", "Its Eu has a moment of about 6 μB, which marks it as trivalent, or nearly so. The real trivalent ion has no moment in its ground state, since its orbital moment, which is left out here, cancels its spin. r²SCAN also puts its one empty majority-spin 4f level at or just above the Fermi level, which closes any real gap or makes it far too narrow.", "The magnetic order is undecided, since the lowest states are too close to rank with confidence.", "A distortion to a lower symmetry strains the crystal by up to 1.1% and shifts atoms by up to 0.06 Å, which is averaged out in the structure that is given. Before that averaging, Eu has 6 F (2 at 2.11 and 4 at 2.15 Å).", "The band gap is indirect, from Γ to M. Both edges of the gap belong to the majority spin. The least direct gap within one spin lies at M."]}, "run_times": {"relaxation_and_ground_state": ["The learned potential PET-OMat, first guess at the structure, which DFT may not use (9 atoms): 9 s on 4 vCPUs (AMD EPYC).", "r²SCAN single point, 7 runs (9 atoms, spin-polarised): from 17 s (150 k-points, light settings) to 49 s (384 k-points, light settings) on 4 vCPUs (Intel Xeon), summing to 3.3 min.", "r²SCAN single point, 2 runs (spin-polarised): 6 s (18 atoms, 100 k-points, light settings) and 26 s (9 atoms, 576 k-points) on 16 vCPUs.", "r²SCAN relaxation (9 atoms, 243 k-points, spin-polarised, 6 steps): 24 s on 16 vCPUs (AMD EPYC).", "r²SCAN single point, 9 runs (spin-polarised): from 5 s (9 atoms, 192 k-points) to 42 s (36 atoms, 96 k-points, light settings) on 16 vCPUs, summing to 2.4 min.", "r²SCAN single point, 2 runs (9 atoms, 150 k-points, spin-polarised, light settings): 19 to 20 s each on 4 vCPUs (Intel Xeon).", "r²SCAN relaxation, 3 runs (spin-polarised): from 11 s (18 atoms, 60 k-points, 6 steps) to 22 s (18 atoms, 60 k-points, 5 steps) on 16 vCPUs, summing to 51 s.", "r²SCAN single point with band energies, 2 runs (9 atoms, 192 k-points, spin-polarised): 11 s (bands at 208 k-points) and 11 s (bands at 25 k-points) on 16 vCPUs.", "Together these used 89 vCPU-minutes."]}}